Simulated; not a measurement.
{"title": "Selective deposition: binding and first reactions of SiMe₂(NMe₂)₂ [bis(dimethylamino)dimethylsilane] on methylated amorphous SiO₂ (a model of SiOCH), with 2.8 Si–CH₃ and 1.4 OH per nm²", "notation": "A star marks what is bound to the surface. Me is methyl and NMe₂ is dimethylamido.", "series": [{"series": "Selective deposition: SiMe₂(NMe₂)₂ [bis(dimethylamino)dimethylsilane] on each surface", "what_changes": "the surface"}, {"series": "Selective deposition: each inhibitor on methylated amorphous SiO₂ (a model of SiOCH), with 2.8 Si–CH₃ and 1.4 OH per nm²", "what_changes": "the inhibitor"}], "method": {"slab": "The slab was cut from a glass that the learned potential PET-MAD-S 1.6 quenched from the melt, and that r²SCAN+rVV10 relaxed to zero stress. Its lower part is held, and the cut bonds there are capped with H or OH. That potential chose which silanols to condense, and CH₃ then took the place of four of the six OH that were left. One OH lies in the open, and the other is sheltered, on a Si that also bears a CH₃. r²SCAN+rVV10 relaxed that, and found none of a learned potential's annealed forms lower. For this record DFT relaxed all but the 34 held atoms of the slab's 109 (Si₂₉C₄H₂₀O₅₆), in a periodic cell of 12.05 by 12.04 Å at 91° (1.45 nm²) that is 32.5 Å high.", "dft": "Plane-wave PAW DFT, with a cutoff of 540 eV (around which the plane waves fade out), the Γ point alone, Gaussian smearing of 0.01 eV and a dipole correction. Each gas is one molecule in a box, at the same cutoff. Structures were converged on r²SCAN+rVV10's own forces, to 0.03 eV/Å unless a doubt says otherwise, by our optimiser, in which a learned potential only chooses the next point. Each energy is then a single point with a search for lower electronic states, magnetic ones included. The values in HSE06-D3(BJ), optB88-vdW, rev-vdW-DF2 and ωB97M-V are such single points on r²SCAN+rVV10's structures, and not those methods' own minima or saddles.", "search_for_poses": "Poses of the whole molecule were proposed by the learned potential PET-MAD-S 1.6.0 and another learned potential, from 240 starts and by brief heating. DFT relaxed 7 of the lowest. The bound state is the lowest that stayed whole, of those and of the reactions' own starts, and a lower one may exist.", "search_for_reactions": "The sorts of reaction were chosen by rule, from the molecule's groups and the face's sites. Each was searched with the potential PET-MAD (PET-MAD-S 1.6, learned from r²SCAN without spin), with D3(BJ) added, from many docked starts at a few sites of each kind and from the lowest poses, by climbing from half-made bonds and by driving them. A second search with a learned potential proposed further paths. DFT followed the likeliest paths of the likeliest sorts, going by their tops and by how firmly their products are held. A product is its own path's, and a lower one may lie at another site. A saddle has a negative curvature in DFT, and was followed down on both sides. No barrier was searched for between the gas, the bound state and a path's own start. A lower path, or another reaction altogether, may exist.", "warnings": "The optimiser's points go through the program's interface for dynamics, which can warn of a trajectory's energy whenever the search jumps to an unrelated structure. A real change of electronic state at a given structure shows against its single point, and is then listed as a doubt.", "states": "All of these are r²SCAN+rVV10's, unless a key names another method. An atom's number is its place in the cell, and a bonded neighbour is any atom within about 1.3 times the sum of the covalent radii, which at a saddle can be a mere contact. Energies count from the surface before the step, with any arriving gas far away. An imaginary wavenumber is from DFT's curvature along a direction that the optimiser's model gave, so its size is a lower limit. A slab's gap and edges are those of the whole thin slab at its k-points, surface states and underside included, so they aren't the material's own. Where a molecule has no bound empty level, its LUMO is a state of its box. The dipole is the whole cell's, and is positive where its positive end is on top. Lists of vibrations hold the other atoms still, and so can give a smaller imaginary one. Positions are those of the molecule and the atoms that hold it, with the vacuum along +z."}, "known_errors": ["This method's transition states missed our check against measurements: r²SCAN+rVV10 put 18 of 19, mostly of small molecules on silicon and metals, lower against the gas than experiments do, and was off by 0.38 eV on average (76% of their mean size, or 3.7 decades in a rate at 250 °C), and rev-vdW-DF2 by 0.30 eV (59%). A second check judged r²SCAN+rVV10's mean errors by pass marks that we fixed beforehand. Its measurements are mostly of small molecules, and its desorptions mostly of weakly bound ones, near 200 K. The 55 free-energy barriers to desorption from metals were 22% off, mostly too high, which passes, but is no better than guessing one value for all (rev-vdW-DF2 was 30% off, mostly too low, and misses). Without Au and Ag r²SCAN+rVV10's error is 32%, which would miss. The 31 on bare oxides and graphite were 18% off, which passes (rev-vdW-DF2 was 29% off, and misses). The 20 prefactors of desorption were 1.5 decades off, mostly too high, which only just passes, but is no better than guessing one value for all. The 16 free-energy barriers to a first reaction on metals were 26% off, mostly too low, which misses (rev-vdW-DF2 was 26% off, mostly too low, and misses). The 14 free-energy barriers to a layer's decomposition on metals were 51% off, mostly too high, which misses, and is no better than guessing one value for all (rev-vdW-DF2 was 50% off, and misses). The worst was four times too high, in a perfect layer that left its fragments no free site, and 3 more layers gave no value. The 10 chances that a precursor reacts at a collision were 4.2 decades off, too high in 8, which misses, and is no better than guessing one value for all (rev-vdW-DF2 was 4.0 decades off, too high in 8, and misses). About half of those references are our estimates from the dose that saturates a face, whereas the calculation is for its best site. The 12 chances that H₂ or CH₄ reacts at a collision with a metal were 1.6 decades off, too high in 12, which passes (rev-vdW-DF2 was 1.0 decades off, too high in 10, and passes). The 43 full layers' densities were 27% off, which misses. On metals the outcome was right for 42 of 43 molecules that react on heating, and 18 of 27 that leave whole, which misses. Another 5 of its slowest cases hadn't ended. No rate was checked for a precursor of Mo, Ru or Hf, on a native oxide, or for any precursor on a layer.", "In r²SCAN+rVV10, 39 bound states moved by 0.02 eV on average (1% of the binding), and by 0.2 eV at most. The tops of 34 fastest reactions moved by 0.11 eV (11% of the barrier): four were lower by 0.1 to 0.5 eV, and three were higher, the worst by 0.8 and 1.2 eV. Once a slower reaction's top fell by 0.5 eV, which made it the fastest. Both searches share their potentials and their rules for sites, so they can miss the same path.", "Outside the rates, energies are electronic ones, extrapolated to no smearing, with no zero-point, thermal or entropy terms and no spin–orbit coupling. They hold for this slab and coverage, and the slab's size wasn't varied for this case.", "The face is one ideal slab, without steps, defects or impurities other than any that its description names, and it carries one such molecule in each cell.", "These are calculated steps on ideal slabs, and no forecast of whether or where a film grows, even where the methods agree. A rule that we built on such steps called 22 of 50 published cases of selective deposition rightly (44%), where always saying “no selectivity” gets 25.", "The SiOCH slab may not be in its lowest form. "], "doubts": ["This is one patch of 1.5 nm² of one glass, whose sites differ from each other and from other patches'. It has strained small rings, and hollows about 5 Å deep. Its methyls are all on top, where a real low-k film also has them inside, and often pores."], "binding": {"value": {"quantity": "adsorption energy, which is negative where it binds. With its sign turned it's the barrier to desorption, if none lies in the way of adsorption", "eV": {"r²SCAN+rVV10": -0.92, "HSE06-D3(BJ)": -0.95, "optB88-vdW": -1.1, "rev-vdW-DF2": -0.86, "ωB97M-V": -0.9}, "agreement": "The slab's 5 methods with dispersion agree on the sign, and span 0.24 eV, or 26% of r²SCAN+rVV10's value."}, "relaxed_poses_above_the_lowest_in_r²SCAN+rVV10_eV": "0.00, 0.00, 0.00, 0.04, 0.25, 0.25, 0.26. These are the relaxations' own energies, before any search for a lower magnetic state.", "held_by": "1 hydrogen bond between its N and the face's H", "shortest_distances_Å": {"its N to the face's H": 1.6}, "states": {"the surface alone": {"bonded_neighbours_Å": {"H107": "O106 0.96"}, "bader_charges_e": {"H107": 0.61}, "gap_eV": {"r²SCAN+rVV10": 6.29, "HSE06-D3(BJ)": 7.33}, "band_edges_from_the_vacuum_eV": {"r²SCAN+rVV10": {"highest_filled": -7.73, "lowest_empty": -1.43}, "HSE06-D3(BJ)": {"highest_filled": -8.57, "lowest_empty": -1.24}}, "dipole_e_Å": -0.13}, "the free molecule": {"bonded_neighbours_Å": {"Si110": "N120 1.72, N129 1.72, C111 1.87, C115 1.87", "N120": "C121 1.45, C119 1.45, Si110 1.72"}, "bader_charges_e": {"Si110": 3.08, "N120": -1.53}, "homo_lumo_gap_eV": {"r²SCAN+rVV10": 4.71, "HSE06-D3(BJ)": 5.07}}, "the bound molecule": {"bonded_neighbours_Å": {"H107": "O106 1.02", "Si110": "N129 1.71, N120 1.78, C115 1.86, C111 1.87", "N120": "C121 1.46, C119 1.46, Si110 1.78"}, "bader_charges_e": {"H107": 0.63, "Si110": 3.07, "N120": -1.48, "sum over the atoms from the gas": 0.1}, "gap_eV": {"r²SCAN+rVV10": 4.0, "HSE06-D3(BJ)": 4.83}, "dipole_e_Å": 0.27}}, "vibrations": {"method": "r²SCAN+rVV10, harmonic, with imaginary wavenumbers written as negative", "moving_atoms": "C6H19N2Si", "zero_point_energy_less_the_reactants_eV": 0.04, "wavenumbers_per_cm": [3110, 3108, 3105, 3104, 3101, 3101, 3096, 3095, 3036, 3021, 3020, 3018, 3017, 3005, 2969, 2967, 2963, 2960, 2522, 1521, 1511, 1499, 1493, 1486, 1479, 1476, 1472, 1467, 1459, 1456, 1452, 1449, 1445, 1439, 1426, 1319, 1281, 1273, 1268, 1212, 1189, 1175, 1162, 1158, 1121, 1116, 1088, 1071, 1016, 1009, 956, 847, 829, 795, 740, 703, 685, 650, 576, 411, 393, 374, 330, 316, 283, 238, 233, 229, 218, 211, 201, 189, 167, 147, 131, 122, 102, 82, 70, 55, 52, 37, 29, 14]}, "positions_Å": "O106 11.27 1.02 15.79; H107 11.38 0.41 16.60; Si110 12.84 0.31 18.82; C111 13.03 -0.52 20.49; H112 13.88 -0.10 21.04; H113 12.14 -0.36 21.09; H114 13.18 -1.60 20.40; C115 12.31 2.09 18.99; H116 11.95 2.49 18.04; H117 13.16 2.70 19.32; H118 11.52 2.21 19.73; C119 11.82 -1.81 17.37; N120 11.53 -0.48 17.92; C121 10.18 -0.42 18.46; H122 11.10 -2.06 16.59; H123 12.82 -1.82 16.93; H124 11.77 -2.60 18.13; H125 9.45 -0.64 17.68; H126 9.97 0.59 18.83; H127 10.02 -1.13 19.28; C128 14.46 0.87 16.67; N129 14.30 0.19 17.94; C130 15.27 -0.87 18.12; H131 13.80 1.74 16.61; H132 14.22 0.22 15.81; H133 15.49 1.21 16.55; H134 15.16 -1.34 19.10; H135 16.29 -0.47 18.05; H136 15.19 -1.65 17.35"}, "reactions": [{"sort": "exchange of its NMe₂ with the face's O–H", "equation": "O–H* + SiMe₂(NMe₂)₂ → O–SiMe₂(NMe₂)* + HNMe₂", "reacting_bonds": {"where_the_path's_search_began": "at an OH bonded to one Si, with that group's own hydrogen", "bonds_to_form": ["H107–N120", "Si110–O106"], "bonds_to_break": ["O106–H107"], "bonds_free_to_break_or_stay": ["Si110–N120"]}, "outcome": "One saddle was found on the path.", "clusters": "A value “on a cluster” is the slab's in ωB97M-V, plus the named method's less ωB97M-V's on C6H22N2OSi2, which is cut from each structure around the reacting atoms, with H on its 3 cut bonds. A gas is its own cluster. Those runs are the DFT code's, all-electron and scalar-relativistic, with the functionals in x2c-TZVPPall with added diffuse functions, and with no counterpoise correction. CCSD(T) is on restricted Hartree–Fock orbitals, with a frozen core and frozen natural orbitals, in x2c-TZVPPall, and MP2 adds the step to x2c-QZVPPall with diffuse functions, without extrapolating. Whatever the cluster leaves out, such as most of a molecule's binding by dispersion, stays the hybrid's. As a test of the cut, the change from r²SCAN+rVV10 to ωB97M-V in the barrier differs by 0.04 eV between cluster and slab, or 9% of that value.", "values": [{"quantity": "barrier, from the bound molecule to the highest saddle", "eV": {"r²SCAN+rVV10": 0.56, "HSE06-D3(BJ)": 0.6, "optB88-vdW": 0.52, "rev-vdW-DF2": 0.56, "ωB97M-V": 0.48}, "agreement": "The slab's 5 methods with dispersion span 0.12 eV, or 21% of r²SCAN+rVV10's value."}, {"quantity": "energy of the highest saddle, from the reactants apart", "eV": {"r²SCAN+rVV10": -0.36, "CCSD(T) on a cluster": -0.41, "HSE06-D3(BJ)": -0.35, "optB88-vdW": -0.58, "rev-vdW-DF2": -0.31, "ωB97M-V": -0.42}, "agreement": "The slab's 5 methods with dispersion agree on the sign, and span 0.27 eV, or 75% of r²SCAN+rVV10's value."}, {"quantity": "reaction energy with all the products on the surface, from the reactants apart", "eV": {"r²SCAN+rVV10": -1.52, "CCSD(T) on a cluster": -1.62, "HSE06-D3(BJ)": -1.64, "optB88-vdW": -1.78, "rev-vdW-DF2": -1.4, "ωB97M-V": -1.6}, "agreement": "The slab's 5 methods with dispersion agree on the sign, and span 0.38 eV, or 25% of r²SCAN+rVV10's value."}, {"quantity": "reaction energy with the by-product in the gas, from the reactants apart", "eV": {"r²SCAN+rVV10": -1.1, "CCSD(T) on a cluster": -1.16, "HSE06-D3(BJ)": -1.18, "optB88-vdW": -1.2, "rev-vdW-DF2": -1.01, "ωB97M-V": -1.14}, "agreement": "The slab's 5 methods with dispersion agree on the sign, and span 0.19 eV, or 17% of r²SCAN+rVV10's value."}, {"quantity": "desorption energy of the by-product, which includes the surface's relaxation afterwards, with no barrier searched for", "eV": {"r²SCAN+rVV10": 0.42, "CCSD(T) on a cluster": 0.46, "HSE06-D3(BJ)": 0.47, "optB88-vdW": 0.57, "rev-vdW-DF2": 0.39, "ωB97M-V": 0.46}, "agreement": "The slab's 5 methods with dispersion agree on the sign, and span 0.18 eV, or 43% of r²SCAN+rVV10's value."}], "states": [{"state": "the path's start", "is": "a minimum", "energy_eV": -0.81, "lengths_Å": {"H107–N120": 1.63, "Si110–O106": 3.41, "O106–H107": 1.02, "Si110–N120": 1.78}, "bonded_neighbours_Å": {"O106": "H107 1.02, Si71 1.58", "H107": "O106 1.02", "Si110": "N129 1.71, N120 1.78, C111 1.86, C115 1.87", "N120": "C119 1.46, C121 1.46, Si110 1.78"}, "bader_charges_e": {"O106": -1.53, "H107": 0.64, "Si110": 3.07, "N120": -1.47, "sum over the atoms from the gas": 0.09}, "gap_eV": {"r²SCAN+rVV10": 3.96, "HSE06-D3(BJ)": 4.81}, "dipole_e_Å": 0.18}, {"state": "the saddle", "is": "a saddle", "energy_eV": -0.36, "lengths_Å": {"H107–N120": 1.04, "Si110–O106": 2.26, "O106–H107": 1.72, "Si110–N120": 1.93}, "angles_deg": {"O106–H107–N120": 122, "Si110–N120–H107": 96, "H107–O106–Si110": 69, "N120–Si110–O106": 70}, "imaginary_wavenumber_per_cm": 97, "bonded_neighbours_Å": {"O106": "Si71 1.56, Si110 2.26", "H107": "N120 1.04", "Si110": "N129 1.71, N120 1.93, C111 1.86, C115 1.90, O106 2.26", "N120": "H107 1.04, C119 1.47, C121 1.48, Si110 1.93"}, "bader_charges_e": {"O106": -1.61, "H107": 0.49, "Si110": 3.05, "N120": -1.32}, "gap_eV": {"r²SCAN+rVV10": 3.95, "HSE06-D3(BJ)": 4.76}, "dipole_e_Å": 0.25}, {"state": "the path's end", "is": "a minimum", "energy_eV": -1.52, "lengths_Å": {"H107–N120": 1.01, "Si110–O106": 1.65, "O106–H107": 4.18, "Si110–N120": 4.72}, "bonded_neighbours_Å": {"O106": "Si71 1.59, Si110 1.65", "H107": "N120 1.01", "Si110": "O106 1.65, N129 1.72, C115 1.85, C111 1.86", "N120": "H107 1.01, C119 1.45, C121 1.45"}, "bader_charges_e": {"O106": -1.69, "H107": 0.35, "Si110": 3.12, "N120": -1.04}, "gap_eV": {"r²SCAN+rVV10": 3.72, "HSE06-D3(BJ)": 4.63}, "dipole_e_Å": -0.09}, {"state": "the surface after the step", "is": "a minimum", "lengths_Å": {"Si110–O106": 1.64}, "bonded_neighbours_Å": {"O106": "Si71 1.59, Si110 1.64", "Si110": "O106 1.64, N129 1.72, C115 1.85, C111 1.86"}, "bader_charges_e": {"O106": -1.69, "Si110": 3.12}, "gap_eV": {"r²SCAN+rVV10": 3.88, "HSE06-D3(BJ)": 4.75}, "band_edges_from_the_vacuum_eV": {"r²SCAN+rVV10": {"highest_filled": -5.08, "lowest_empty": -1.2}, "HSE06-D3(BJ)": {"highest_filled": -5.75, "lowest_empty": -1.0}}, "dipole_e_Å": 0.04}, {"state": "the leaving gas", "is": "a molecule of C₂H₇N", "lengths_Å": {"H107–N120": 1.01}, "bonded_neighbours_Å": {"H107": "N120 1.01", "N120": "H107 1.01, C119 1.45, C121 1.45"}, "bader_charges_e": {"H107": 0.34, "N120": -1.03}, "homo_lumo_gap_eV": {"r²SCAN+rVV10": 5.15, "HSE06-D3(BJ)": 5.6}}], "vibrations_at_its_top": {"method": "r²SCAN+rVV10, harmonic, with imaginary wavenumbers written as negative", "moving_atoms": "C6H19N2OSi", "zero_point_energy_less_the_reactants_eV": 0.15, "wavenumbers_per_cm": [3160, 3149, 3142, 3126, 3122, 3119, 3116, 3114, 3101, 3091, 3085, 3038, 3033, 3027, 3023, 3012, 2996, 2971, 2956, 1521, 1507, 1504, 1500, 1496, 1489, 1485, 1474, 1470, 1463, 1460, 1459, 1452, 1445, 1443, 1432, 1425, 1318, 1276, 1270, 1254, 1239, 1193, 1163, 1139, 1119, 1101, 1084, 1059, 1036, 1020, 939, 887, 849, 825, 789, 740, 713, 659, 614, 530, 447, 410, 378, 347, 333, 308, 301, 290, 277, 261, 249, 240, 234, 219, 185, 178, 167, 148, 132, 118, 93, 83, 65, 49, 38, 28, -98]}, "positions_Å": {"the saddle": "Si71 10.38 0.73 14.58; O106 11.30 0.87 15.83; H107 12.83 1.61 16.07; Si110 11.96 0.71 17.99; C111 10.57 1.92 18.24; H112 10.39 2.10 19.30; H113 10.80 2.88 17.76; H114 9.66 1.55 17.77; C115 12.93 0.83 19.62; H116 13.00 1.87 19.95; H117 13.95 0.43 19.62; H118 12.38 0.29 20.40; C119 14.07 2.64 17.42; N120 13.40 1.43 16.92; C121 14.38 0.38 16.55; H122 14.70 3.06 16.63; H123 13.32 3.37 17.72; H124 14.69 2.39 18.27; H125 15.10 0.77 15.83; H126 13.85 -0.47 16.13; H127 14.92 0.05 17.45; C128 10.47 -1.52 17.18; N129 11.61 -0.96 17.89; C130 12.48 -2.00 18.40; H131 9.74 -0.75 16.94; H132 9.99 -2.27 17.81; H133 10.76 -2.01 16.24; H134 13.33 -1.58 18.94; H135 12.86 -2.63 17.59; H136 11.93 -2.65 19.10", "the surface after the step": "Si71 10.32 0.72 14.50; O106 11.18 0.93 15.82; Si110 12.24 0.49 17.00; C111 11.68 1.41 18.52; H112 12.31 1.18 19.38; H113 11.71 2.49 18.36; H114 10.65 1.14 18.77; C115 13.96 1.01 16.51; H116 13.95 2.06 16.23; H117 14.32 0.44 15.65; H118 14.68 0.89 17.32; C128 10.84 -1.81 17.41; N129 12.15 -1.22 17.16; C130 13.21 -1.95 17.83; H131 10.05 -1.23 16.93; H132 10.61 -1.87 18.48; H133 10.80 -2.82 16.99; H134 14.18 -1.54 17.56; H135 13.20 -3.00 17.52; H136 13.11 -1.92 18.93"}}], "rates": {"about": "Rates are by transition-state theory, from each named method's energies on r²SCAN+rVV10's structures, with a value for each temperature. The spread is the range of the methods' logarithms. rev-vdW-DF2 and optB88-vdW are close kin, so their agreement shows little. Gases are ideal, with their translation, rigid rotation, symmetry number and spin. Calculated vibrations are r²SCAN+rVV10's harmonic ones, of the whole molecule and of the surface's light atoms that it engages. A small imaginary one counts as real, and any under 50 cm⁻¹ is raised to that. Every site is taken to cover 0.2 nm², to match the calculated one, to ignore its neighbours and to trap each molecule that strikes it while it's empty. Desorption follows from that by detailed balance. “At once” marks a constant over kT/h, about 10¹³ s⁻¹, where this theory fails and no spread is given. A reaction's rate is how fast an unreacted site is converted for good, if that were its only reaction. A product can fall back until its by-product leaves, or until a further step uses it up, which is assumed to take a second. Only the time that a site spends unreacted is counted, so a rate can exceed that step's. The rate includes the wait for a molecule, so it can't exceed the collisions, and methods that all reach that limit may still differ on the barrier. Tunnelling, other conformers and a weakly bound molecule's free gliding are left out, so the spread isn't the whole error. These are single steps on an ideal face, and not rates of growth.", "celsius": [150, 250, 350, 450], "gas_pressure_Pa": 10, "log10_collisions_with_a_site_per_second": [4.3, 4.3, 4.2, 4.2], "the_whole_molecule": {"vibrations": "calculated", "entropy_of_adsorption_J_per_mol_K_at_250_C_and_1_bar": -195, "desorption": {"log10_prefactor_per_second_at_250_C": 18.3, "arrhenius_activation_energy_eV_at_250_C": {"r²SCAN+rVV10": 0.82, "rev-vdW-DF2": 0.77, "optB88-vdW": 1.0, "HSE06-D3(BJ)": 0.86, "ωB97M-V": 0.81}, "log10_rate_constant_per_second": {"r²SCAN+rVV10": [8.5, 10.4, 11.6, 12.5], "rev-vdW-DF2": [9.1, 10.8, 12.0, 12.9], "optB88-vdW": [6.3, 8.6, 10.1, 11.2], "HSE06-D3(BJ)": [8.0, 10.0, 11.3, 12.2], "ωB97M-V": [8.6, 10.5, 11.7, 12.6], "spread": [2.8, 2.2, 1.9, 1.7]}}, "log10_share_of_sites_taken_if_it_did_not_react": {"r²SCAN+rVV10": [-4.1, -6.1, -7.4, -8.3], "rev-vdW-DF2": [-4.8, -6.6, -7.8, -8.6], "optB88-vdW": [-2.0, -4.3, -5.9, -7.0], "HSE06-D3(BJ)": [-3.7, -5.7, -7.0, -8.0], "ωB97M-V": [-4.3, -6.2, -7.5, -8.4], "spread": [2.8, 2.3, 1.9, 1.6]}}, "reactions": [{"equation": "O–H* + SiMe₂(NMe₂)₂ → O–SiMe₂(NMe₂)* + HNMe₂", "vibrations": "calculated", "over_its_transition_state_from_the_bound_molecule": {"log10_prefactor_per_second_at_250_C": 11.1, "arrhenius_activation_energy_eV_at_250_C": {"r²SCAN+rVV10": 0.64, "rev-vdW-DF2": 0.64, "optB88-vdW": 0.6, "HSE06-D3(BJ)": 0.68, "ωB97M-V": 0.56}, "log10_rate_constant_per_second": {"r²SCAN+rVV10": [3.5, 4.9, 5.9, 6.6], "rev-vdW-DF2": [3.5, 4.9, 5.9, 6.6], "optB88-vdW": [3.9, 5.3, 6.2, 6.9], "HSE06-D3(BJ)": [2.9, 4.5, 5.5, 6.3], "ωB97M-V": [4.4, 5.7, 6.5, 7.2], "spread": [1.5, 1.2, 1.0, 0.9]}}, "log10_reverse_rate_constant_per_second": {"r²SCAN+rVV10": [-3.3, -0.5, 1.3, 2.6], "rev-vdW-DF2": [-2.5, 0.1, 1.8, 3.1], "optB88-vdW": [-3.7, -0.9, 1.0, 2.3], "HSE06-D3(BJ)": [-4.8, -1.8, 0.2, 1.7], "ωB97M-V": [-3.5, -0.7, 1.1, 2.5], "spread": [2.3, 1.9, 1.6, 1.4]}, "desorption_of_its_by_product": {"log10_rate_constant_per_second": {"r²SCAN+rVV10": [12.9, "at once", "at once", "at once"], "rev-vdW-DF2": ["at once", "at once", "at once", "at once"], "optB88-vdW": [11.1, 12.1, 12.8, "at once"], "HSE06-D3(BJ)": [12.4, "at once", "at once", "at once"], "ωB97M-V": [12.4, "at once", "at once", "at once"]}}, "log10_chance_that_a_colliding_molecule_reacts_before_it_leaves": {"r²SCAN+rVV10": [-5.0, -5.4, -5.7, -5.9], "rev-vdW-DF2": [-5.6, -5.9, -6.1, -6.2], "optB88-vdW": [-2.4, -3.3, -3.9, -4.3], "HSE06-D3(BJ)": [-5.1, -5.5, -5.7, -5.9], "ωB97M-V": [-4.2, -4.8, -5.2, -5.4], "spread": [3.2, 2.6, 2.2, 1.9]}, "log10_rate_per_site_per_second": {"r²SCAN+rVV10": [-0.7, -1.2, -1.5, -1.7], "rev-vdW-DF2": [-1.3, -1.6, -1.9, -2.0], "optB88-vdW": [2.0, 1.0, 0.3, -0.1], "HSE06-D3(BJ)": [-0.7, -1.2, -1.5, -1.7], "ωB97M-V": [0.1, -0.5, -0.9, -1.2], "spread": [3.3, 2.6, 2.2, 1.9]}}]}, "run_times": ["placing of the adsorbate's starts, by geometry alone: 5 s on 4 vCPUs (Intel Xeon).", "relaxations with a learned potential, and not DFT, 2 runs (136 atoms): 1 to 46 s each on one shared H100.", "anneals by molecular dynamics, and relaxations with a learned potential, and not DFT, 2 runs (126 to 136 atoms): 47 to 51 s each on one shared H100.", "search for poses with the learned potential PET-MAD-S 1.6.0 and D3 (136 atoms): 1,816 s on 16 vCPUs (AMD EPYC).", "r²SCAN+rVV10 relaxation, with the learned potential PET-MAD choosing the steps, 13 runs (109 to 136 atoms): 40 to 87 s each on 16 vCPUs (AMD EPYC).", "r²SCAN+rVV10 single point, with a search for lower electronic states, 11 runs (109 to 136 atoms): 47 to 66 s each on 16 vCPUs (AMD EPYC).", "r²SCAN+rVV10 relaxation of a molecule in the DFT code, with the learned potential PET-MAD choosing the steps, 2 runs (10 to 27 atoms): 22 to 36 s each on 8 vCPUs (AMD EPYC).", "r²SCAN+rVV10 single point of a molecule in the DFT code, with a search for lower electronic states, 2 runs (10 to 27 atoms): 23 to 49 s each on 8 vCPUs (AMD EPYC).", "search for the step's paths with the learned potential PET-MAD and D3(BJ) (136 atoms): 3,466 s on 16 vCPUs (AMD EPYC).", "first guesses at the step's saddles with the learned potential PET-MAD and D3(BJ) (136 atoms): 377 s on 16 vCPUs (AMD EPYC).", "searches for saddles and their ends with a learned potential, and not DFT, 3 runs (136 atoms): 43 to 125 s each on one shared H100.", "turning groups about their bonds, with no energies: 3 s on 4 vCPUs (AMD EPYC).", "checks of the proposed structures with the learned potential PET-MAD and D3(BJ) (136 atoms): 401 s on 8 vCPUs (AMD EPYC).", "r²SCAN+rVV10 search for saddles and their ends in the DFT code, with the learned potential PET-MAD choosing the steps (136 atoms): 1,379 s on 16 vCPUs (AMD EPYC).", "rev-vdW-DF2 single point of a molecule in the DFT code, with a search for lower electronic states, 2 runs (10 to 27 atoms): 16 to 28 s each on 8 vCPUs (AMD EPYC).", "optB88-vdW single point of a molecule in the DFT code, with a search for lower electronic states, 2 runs (10 to 27 atoms): 16 to 35 s each on 8 vCPUs (AMD EPYC).", "HSE06-D3(BJ) single point of a molecule in the DFT code, with a search for lower electronic states (27 atoms): 12 s on one H200.", "ωB97M-V single point of a molecule in the DFT code, with a search for lower electronic states (27 atoms): 14 s on one H200.", "HSE06-D3(BJ) single point of a molecule in the DFT code, with a search for lower electronic states (10 atoms): 18 s on 8 vCPUs (AMD EPYC).", "ωB97M-V single point of a molecule in the DFT code, with a search for lower electronic states (10 atoms): 47 s on 8 vCPUs (AMD EPYC).", "rev-vdW-DF2 single point, with a search for lower electronic states, 2 runs (109 to 136 atoms): 34 to 40 s each on 16 vCPUs (AMD EPYC).", "optB88-vdW single point, with a search for lower electronic states, 2 runs (109 to 136 atoms): 42 to 43 s each on 16 vCPUs (AMD EPYC).", "HSE06-D3(BJ) single point, with a search for lower electronic states, 2 runs (109 to 136 atoms): 16 to 20 s each on one H200.", "ωB97M-V single point, with a search for lower electronic states, 2 runs (109 to 136 atoms): 32 to 37 s each on one H200.", "rev-vdW-DF2 single points on 4 structures in the DFT code, with a search for lower electronic states (136 atoms): 181 s on 16 vCPUs (AMD EPYC).", "optB88-vdW single points on 4 structures in the DFT code, with a search for lower electronic states (136 atoms): 173 s on 16 vCPUs (AMD EPYC).", "HSE06-D3(BJ) single points on 4 structures in the DFT code, with a search for lower electronic states (136 atoms): 77 s on one H200.", "ωB97M-V single points on 4 structures in the DFT code, with a search for lower electronic states (136 atoms): 115 s on one H200.", "r²SCAN+rVV10 force constants by finite differences in the DFT code, 12 runs (109 to 136 atoms): 55 to 912 s each on 16 vCPUs (AMD EPYC).", "r²SCAN+rVV10 force constants by finite differences in the DFT code, 2 runs (10 to 27 atoms): 199 to 1,889 s each on 8 vCPUs (AMD EPYC).", "single points of a molecule or a capped cluster in HSE06-D3(BJ), ωB97M-V, r²SCAN+rVV10, in a triple-zeta basis, in the DFT code, 7 runs (6 to 33 atoms): 4 to 26 s each on 8 vCPUs (AMD EPYC).", "CCSD(T) of a molecule or a capped cluster in a triple-zeta basis, with MP2 in a quadruple-zeta one, in the DFT code, 2 runs (6 to 10 atoms): 6 to 12 s each on 8 vCPUs (AMD EPYC).", "CCSD(T) of a molecule or a capped cluster in a triple-zeta basis, with MP2 in a quadruple-zeta one, in the DFT code, 2 runs (23 to 27 atoms): 94 to 240 s each on 16 vCPUs (AMD EPYC).", "CCSD(T) of a molecule or a capped cluster in a triple-zeta basis, with MP2 in a quadruple-zeta one, in the DFT code, 3 runs (33 atoms): 141 to 178 s each on 32 vCPUs (AMD EPYC)."]}